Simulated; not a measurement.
{"formula": "C12H14AgN7O3", "space_group": "C2/c", "property": "band gap", "method": {"name": "HSE06, without phonons or spin–orbit coupling, but for the values that name the coupling", "program": "dft", "known_error": "In our tests on 80 compounds of Cu or Ag, HSE06 missed the measured gap by 0.35 eV on average, and was usually too narrow."}, "notes": ["Coordinates of k are in the reciprocal axes of the conventional cell."], "structure": {"cell": {"a": 12.222, "b": 10.738, "c": 10.749, "beta": 108.69}, "sites": [["Ag", "4e", 0, 0.2023, 0.25], ["C", "8f", 0.0923, 0.2268, 0.0132], ["C", "8f", 0.1295, 0.0335, 0.1097], ["C", "8f", 0.1352, 0.1854, 0.9157], ["C", "8f", 0.1698, 0.0081, 0.5077], ["C", "8f", 0.2019, 0.2175, 0.6019], ["C", "8f", 0.2005, 0.3495, 0.5518], ["O", "4e", 0, 0.6049, 0.25], ["O", "8f", 0.0699, 0.4296, 0.208], ["N", "4e", 0, 0.489, 0.25], ["N", "8f", 0.0904, 0.1493, 0.1103], ["N", "8f", 0.1734, 0.0703, 0.9119], ["N", "8f", 0.204, 0.1288, 0.5], ["H", "8f", 0.0629, 0.3214, 0.0163], ["H", "8f", 0.1324, 0.024, 0.6935], ["H", "8f", 0.1383, 0.2491, 0.8386], ["H", "8f", 0.1228, 0.2046, 0.6266], ["H", "8f", 0.1186, 0.3656, 0.4723], ["H", "8f", 0.2052, 0.4155, 0.6301], ["H", "8f", 0.2238, 0.2976, 0.3094]], "relaxed_in": "r²SCAN+rVV10", "starting_structure": "a measured one from the Crystallography Open Database"}, "values": {"band_gap_eV": 3.18, "gap_type": "indirect", "valence_top_at": "zone-boundary point k = (1, 0, 0)", "conduction_bottom_at": "zone-boundary point k = (0.5, 0.5, −0.5)", "least_direct_gap_eV": 3.24, "least_direct_gap_at": "zone-boundary point k = (1, 0, 0)", "band_gap_with_spin_orbit_eV": 3.17}, "ground_state": {"method": "r²SCAN+rVV10", "program": "dft", "energy_above_hull_meV_per_atom": 342, "band_gap_eV": 2.19, "magnetic_order": "none"}, "notes_on_the_results": {"notes": ["The gap with spin–orbit coupling is HSE06's, less the 0.01 eV that the coupling takes from the gap in r²SCAN on this structure."]}, "run_times": {"this_property": ["HSE06 single point with band energies (74 atoms, 18 k-points, bands at 4 k-points): 39 s on 32 vCPUs (AMD EPYC).", "r²SCAN single point, 2 runs (74 atoms): 9 s (18 k-points) and 19 s (60 k-points) on 16 vCPUs (AMD EPYC).", "r²SCAN single point with band energies, 3 runs (74 atoms, 18 k-points): from 18 s (bands at 15 k-points) to 26 s (bands at 59 k-points) on 16 vCPUs (AMD EPYC), summing to 66 s.", "r²SCAN+SOC single point with band energies (74 atoms, 18 k-points, with a search for the band edges over many further k-points): 36 s on 16 vCPUs (AMD EPYC).", "Together these used 55 vCPU-minutes.", "Of these, the runs added for a study of the band edges with spin–orbit coupling (methods run: r²SCAN, r²SCAN+SOC) used 35 vCPU-minutes.", "A calculation may also rest on runs that weren't added for it."]}}